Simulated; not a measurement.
{"formula": "KMoO3(IO3)", "space_group": "P2_1/c", "property": "core-level shift in X-ray photoemission", "of": {"line": "I 3d", "reference": "PbI₂, in space group 164"}, "method": {"name": "r²SCAN without spin–orbit coupling, with a core electron taken out of one atom in a supercell of 72 atoms, and the valence electrons relaxed (ΔSCF). Our own script subtracts the reference crystal's result", "program": "VASP 6.6.1, with our DFT code and pydefect 0.10.1 for a charged supercell's images", "known_error": "Our only tests on halogens were five lines of Cl, Br and I in semiconductors without moments, whose shifts lay from 0.3 eV below rough measured ones to 1.7 above them."}, "notes": ["The hole leaves the supercell charged. The screening part includes a correction of +0.55 eV for its periodic images, with the electrons' permittivity of 3.0 to 4.1 that our DFT code gives in r²SCAN.", "Counted from the valence band's top, as the known error's measurements of such crystals are too, a shift tells as much of that top as of the atom's charge. Counted from the Fermi level, as most spectra are, the line would lie higher by up to that top's real distance from the conduction band. The top is r²SCAN's, whose error differs between kinds of state, so a small shift between two crystals with unlike tops may be the functional's.", "The reference is counted from its valence band's top, so the shift is higher than it would be from its Fermi level, by up to its gap. The reference's hole is corrected for its periodic images, and that is subtracted with it.", "A positive shift is a higher binding energy than the reference's. The initial-state part is from the level's depth in the ground state, and the screening part is positive where the hole is screened less well than in the reference. Satellites, vibrations and surfaces are left out.", "The level's depth is from the crystal's own cell, and the screening part from two runs of the supercell with the same settings, with the hole and without. There the hole's atom is a species of its own, and the others may have softer PAW files.", "The reference was calculated at its measured structure.", "The remaining notes are on the crystal's structure and ground state.", "In a wide-gap oxide of Ti, V, Nb, Ta, Mo or W, the gap in r²SCAN is typically 0 to 15% below the measured edge of absorption, by our tests."], "structure": {"cell": {"a": 7.536, "b": 7.497, "c": 10.77, "beta": 112.26}, "sites": [["K", "4e", 0.0847, 0.2302, 0.4259], ["Mo", "4e", 0.4889, 0.4984, 0.2199], ["I", "4e", 0.3092, 0.6756, 0.4552], ["O", "4e", 0.0651, 0.7145, 0.3519], ["O", "4e", 0.2703, 0.5473, 0.589], ["O", "4e", 0.268, 0.5693, 0.1011], ["O", "4e", 0.3487, 0.0259, 0.8678], ["O", "4e", 0.3555, 0.0505, 0.3566], ["O", "4e", 0.4717, 0.2421, 0.6981]], "relaxed_in": "r²SCAN", "starting_structure": "a calculated one from the Materials Project"}, "values": {"binding_energy_from_the_valence_band_top_eV": 621.64, "binding_energy_shift_eV": 3.94, "initial_state_part_eV": 3.09, "screening_part_eV": 0.85, "counted_from": "the valence band's top", "reference_counted_from": "the valence band's top"}, "ground_state": {"method": "r²SCAN", "program": "our DFT code", "energy_above_hull_meV_per_atom": 0, "magnetic_order": "none"}, "notes_on_the_results": {"notes": ["The binding energy is that of I 3d5/2, on a scale that puts PbI₂ at 617.7 eV, which we worked out from the spectra of Gouadria et al., 2024. That value is good only to about half an eV.", "Where I is bonded to oxygen or fluorine, as here, its line is less sure than usual. In our test of an iodate, a second code's shift was 0.64 eV smaller than VASP's."]}, "run_times": {"this_property": ["Our DFT code, r²SCAN DFPT permittivity and Born charges with their ground state (36 atoms, 3×3×3 k-mesh, further k-points of its own for the field's response): 66 s on 16 vCPUs (AMD EPYC).", "Our DFT code, r²SCAN DFPT permittivity and Born charges with their ground state (3 atoms, 240 k-points, further k-points of its own for the field's response): 26 s on 4 vCPUs (AMD EPYC).", "pydefect, image-charge correction, 2 runs: 2 s each on 4 vCPUs (AMD EPYC).", "Its runs, timed or not, include those on its reference."]}}